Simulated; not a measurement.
{"formula": "HgMnTeO6", "space_group": "P312", "property": "Bader charges", "method": {"name": "r²SCAN+U (U = 1.7 eV on Mn), with Bader's analysis of the density", "program": "our DFT code", "known_error": "In our tests on over 100 crystals, our DFT code's and VASP's mean charges of an element differed by 0.01 e in the median, and by about 0.3 e at most, in perchlorates, where our DFT code's match a calculation with all the electrons."}, "notes": ["A Bader charge is not an oxidation state: in a salt it's usually smaller, and in an alloy it also counts how the atoms share the space.", "Our own script averages the atoms' charges, and gives any maximum of the density on a bond between two like atoms of a non-metal or metalloid to those atoms.", "The values leave out spin–orbit coupling.", "The remaining notes are on the crystal's structure and ground state.", "In our tests on oxides, the gap in r²SCAN with a U missed measured ones by 0.5 eV on average, and was about as often too wide as too narrow.", "r²SCAN+U can choose the wrong magnetic order, or give one to a crystal that really has none."], "values": {"mean_charges_e": {"Hg": 1.28, "Mn": 2.02, "Te": 3.4, "O": -1.12}, "mean_basin_volumes_Å3": {"Hg": 17.9, "Mn": 6.7, "Te": 8.6, "O": 13.0}}, "structure": {"cell": {"a": 5.083, "c": 4.961}, "sites": [["Hg", "1a", 0, 0, 0], ["Mn", "1d", "1/3", "2/3", 0.5], ["Te", "1f", "2/3", "1/3", 0.5], ["O", "6l", 0.0038, 0.3755, 0.7126]], "relaxed_in": "r²SCAN+U (U = 1.7 eV on Mn)", "starting_structure": "a calculated one from the Alexandria database"}, "ground_state": {"method": "r²SCAN+U", "program": "our DFT code", "energy_above_hull_meV_per_atom": 0, "magnetic_order": "ferromagnetic"}, "run_times": {"this_property": ["Our DFT code, r²SCAN+U single point with Bader charges (9 atoms, 8×8×8 k-mesh, spin-polarised): 1.9 min on 4 vCPUs (Intel Xeon)."]}}